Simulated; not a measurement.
{"formula": "W2CrMn3", "space_group": "R-3m", "property": "plasma frequency and Fermi velocity", "method": {"name": "r²SCAN", "program": "The DFT code and BoltzTraP2 26.3.1", "known_error": "In our tests on 28 metals, its plasma frequencies missed the measured ones by 13% in the median and were mostly too high, most of all in the magnets Fe and FeSn, at 1.7 and 2.6 times the measured."}, "notes": ["BoltzTraP2 interpolated the bands from 781 irreducible k-points. The sums over the Fermi surface are at 300 K, without spin–orbit coupling. The plasma frequency is Drude's, unscreened. All electrons are taken to have one mean free path λ, which isn't calculated. Correlations that make electrons heavier are left out.", "These are the figures of the magnetic order that is given, and can change much with that order.", "The remaining notes are on the crystal's structure and ground state.", "r²SCAN puts the magnetic metals Cr, Fe and Co too low in energy beside many of their compounds, so one that has been made can seem unstable, most of all where that element is among its competing phases.", "r²SCAN can give a metal moments that are too large, or that the real one lacks, and can choose the wrong order."], "values": {"plasma_frequency_eV": 3.67, "rms_fermi_velocity_1e5_m_per_s": 2.85, "resistivity_times_mean_free_path_1e-16_ohm_m2": 11.6, "lowest_plasma_frequency_eV": 3.65, "highest_plasma_frequency_eV": 3.72, "resistivity_times_mean_free_path_along_best_axis_1e-16_ohm_m2": 10.3, "resistivity_times_mean_free_path_along_worst_axis_1e-16_ohm_m2": 12.3, "spin_polarisation_of_current_percent": -16}, "structure": {"cell": {"a": 4.865, "c": 11.439}, "sites": [["W", "6c", 0, 0, 0.3761], ["Cr", "3a", 0, 0, 0], ["Mn", "9d", 0.5, 0, 0.5]], "relaxed_in": "r²SCAN", "starting_structure": "a calculated one from the Alexandria database"}, "ground_state": {"method": "r²SCAN", "program": "dft", "energy_above_hull_meV_per_atom": 158, "magnetic_order": "ferrimagnetic"}, "notes_on_the_results": {"notes": ["The plasma frequency is 3.65 eV in the ab plane and 3.72 along c, with a root mean square of 3.67.", "The resistivity times λ is 12.3 × 10⁻¹⁶ Ω m² in the ab plane and 10.3 along c, with a harmonic mean of 11.6.", "The mean plasma frequency is 2.38 eV for the majority spin and 2.80 eV for the minority spin, which add in squares. In these sums the two spins have 0.28 and 0.54 states per eV and atom, with root-mean-square velocities of 3.16 and 2.68 × 10⁵ m/s. With one relaxation time, the current's spin polarisation is 16%, in favour of the minority spin."]}, "run_times": {"this_property": ["r²SCAN single point with band energies, 5 runs (6 atoms, 11×11×11 k-mesh, spin-polarised): from 10 s (bands at 111 k-points) to 15 s (bands at 320 k-points) on 16 vCPUs (AMD EPYC), summing to 68 s.", "BoltzTraP2, band interpolation and Boltzmann transport, 3 runs (6 atoms, 11 bands): from 6 s (111 irreducible k-points) to 11 s (781 irreducible k-points) on 4 vCPUs (AMD EPYC), summing to 24 s.", "Together these used 20 vCPU-minutes."]}}